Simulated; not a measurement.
{"formula": "BiGaHfO5", "space_group": "C2/c", "property": "electric field gradients and quadrupole couplings", "method": {"name": "r²SCAN", "program": "dft", "known_error": "In our tests on 74 crystals, 83 quadrupole couplings of various elements lay typically 10% from the measured ones, and within 25% four times in five, though small ones can be far off."}, "notes": ["The gradients are for atoms at rest. Vzz is the tensor's principal value of largest size. A coupling is the size of eQVzz/h, for the isotope's tabulated quadrupole moment Q (Stone, IAEA, INDC(NDS)-0833, 2021, and for Bi arXiv:2503.19488). A site's number counts its element's sites in the structure's order. The gradients are calculated with harder PAW data than usual, which can change the gradients at elements other than Bi by about a tenth.", "Spin–orbit coupling is left out, which can move the gradients at and beside Bi and Hf. In our tests it moved some heavy elements' by next to nothing, and Bi's in Bi₂Se₃ by over half.", "The remaining notes are on the crystal's structure and ground state.", "With spin–orbit coupling a gap in r²SCAN is usually too narrow, so it needn't be nearer the real one than the gap without."], "caution": "Some of these results are doubtful; see the notes after them.", "structure": {"cell": {"a": 6.813, "b": 9.294, "c": 7.462, "beta": 113.07}, "sites": [["Bi", "4e", 0, 0.3276, 0.25], ["Ga", "4e", 0, 0.678, 0.25], ["Hf", "4a", 0, 0, 0], ["O", "4e", 0, 0.0882, 0.25], ["O", "8f", 0.1156, 0.2067, 0.6142], ["O", "8f", 0.1847, 0.4446, 0.9284]], "relaxed_in": "r²SCAN", "starting_structure": "a calculated one from the Alexandria database"}, "values": {"sites": {"Bi": {"Vzz_1e21_V_per_m2": 46.7, "asymmetry": 0.64, "Vzz_axis": "at 90° to its shortest bond (to O)", "isotope": "209Bi", "quadrupole_coupling_size_MHz": 477, "highest_NQR_line_MHz": 76.8}, "Ga": {"Vzz_1e21_V_per_m2": 3.28, "asymmetry": 0.21, "isotope": "69Ga", "quadrupole_coupling_size_MHz": 13.6, "highest_NQR_line_MHz": 6.83}, "Hf": {"Vzz_1e21_V_per_m2": 18.5, "asymmetry": 0.47, "isotope": "177Hf", "quadrupole_coupling_size_MHz": 1505, "highest_NQR_line_MHz": 315}, "O1": {"Vzz_1e21_V_per_m2": 4.81, "asymmetry": 0.55, "isotope": "17O", "quadrupole_coupling_size_MHz": 2.98, "highest_NQR_line_MHz": 0.85}, "O2": {"Vzz_1e21_V_per_m2": -3.63, "asymmetry": 0.82, "isotope": "17O", "quadrupole_coupling_size_MHz": 2.25, "highest_NQR_line_MHz": 0.612}, "O3": {"Vzz_1e21_V_per_m2": 3.96, "asymmetry": 0.77, "isotope": "17O", "quadrupole_coupling_size_MHz": 2.45, "highest_NQR_line_MHz": 0.674}}}, "ground_state": {"method": "r²SCAN", "program": "dft", "energy_above_hull_meV_per_atom": 80, "magnetic_order": "none"}, "notes_on_the_results": {"notes": ["By Löwdin's projections, Bi's p orbital along the axis of Vzz holds 0.42 electrons, and the two across it 0.51 each on average. These counts move charge from anions to cations, so they compare only between sites with like neighbours, and to about 0.03 electron. In our tests an imbalance of under 0.2 electron followed the gradient poorly.", "Where the asymmetry is near 1, Vzz's sign and axis say little.", "The remaining notes are on the crystal's structure and ground state.", "Without spin–orbit coupling, a wide gap in r²SCAN of an oxide of Bi is typically within about 10% of the measured edge of absorption."]}, "run_times": {"this_property": ["r²SCAN single point with electric field gradients (16 atoms, 175 k-points, 800 eV cutoff): 20 s on 16 vCPUs (AMD EPYC).", "r²SCAN single point (16 atoms, 175 k-points): 13 s on 16 vCPUs (AMD EPYC).", "Together these used 8.8 vCPU-minutes."]}}